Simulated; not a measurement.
{"formula": "MnPtSbO6", "space_group": "C2/c", "property": "band gap and magnetic moments under pressure", "method": {"name": "r²SCAN+U (U = 1.7 eV on Mn), from cells of slightly less and more volume with the shape and atoms relaxed, at 0 K", "program": "dft", "known_error": "In our tests of r²SCAN on nine mostly stiff crystals without moments, the gap's dE/d ln V was on average 1.0 eV from the measured one and its dE/dP 7 meV per GPa, though a soft crystal's error per GPa can be many times that, and those tests say nothing of a magnet's slopes."}, "notes": ["The slopes leave out spin–orbit coupling, which can change them.", "The remaining notes are on the crystal's structure and ground state.", "In our tests on oxides, the gap in r²SCAN with a U missed measured ones by 0.5 eV on average, and was about as often too wide as too narrow.", "r²SCAN+U can choose the wrong magnetic order, or give one to a crystal that really has none.", "With a U, an order of the d orbitals can distort a crystal far more than it really does."], "caution": "Some of these results are doubtful; see the notes after them.", "structure": {"cell": {"a": 5.242, "b": 8.72, "c": 8.745, "beta": 93.46}, "sites": [["Mn", "4a", 0, 0, 0], ["Pt", "4e", 0, 0.3287, 0.25], ["Sb", "4e", 0, 0.6634, 0.25], ["O", "8f", 0.1462, 0.4972, 0.1301], ["O", "8f", 0.1621, 0.1733, 0.6288], ["O", "8f", 0.1649, 0.1652, 0.1247]], "relaxed_in": "r²SCAN+U (U = 1.7 eV on Mn)", "starting_structure": "a calculated one from the Alexandria database"}, "values": {"gap_slope_with_pressure_meV_per_GPa": null, "gap_slope_with_log_volume_eV": null, "least_direct_gap_slope_with_log_volume_eV": null, "log_moment_slope_with_log_volume": 0.66, "hydrostatic_bulk_modulus_GPa": 143}, "ground_state": {"method": "r²SCAN+U", "program": "dft", "energy_above_hull_meV_per_atom": 86, "band_gap_eV": 0.09, "band_gap_with_spin_orbit_eV": 0.08, "magnetic_order": "ferromagnetic"}, "notes_on_the_results": {"notes": ["With 1% less and more volume (steps of 0.01 in ln V), and the shape and atoms relaxed, in the same magnetic order, the pressure changes by +1.49 and −1.37 GPa, which is a bulk modulus of 143 GPa. Each 1% of volume changes a by 0.21%, b by 0.16% and c by 0.64%, and the angles too.", "The r²SCAN+U gap falls under 0.05 eV, which counts as none, when stretched, so no slope is given. From the squeezed cell to the stretched one, the conduction bands begin 0.159, 0.090 and 0.023 eV above the top of the valence bands.", "The integral of the spin density's size, which is 0.49 μB per atom, changes by −0.61% when squeezed and by +0.71% when stretched, so d ln m/d ln V is 0.66. The net moment doesn't change.", "Its elastic constants didn't settle whether the structure is mechanically stable, and these results are for it with its symmetry kept.", "The remaining notes are on the crystal's structure and ground state.", "The crystal's relaxation began in space group P-31c with 18 atoms in the primitive cell, and didn't keep that symmetry.", "Another structure of this formula, one built by analogy with a form of PtCrSbO₆, in space group Pc, lies 69 meV per atom below the crystal."]}, "run_times": {"this_property": ["r²SCAN+U relaxation in a fixed cell, 7 runs (36 atoms, 224 k-points, spin-polarised): from 94 s (1 step) to 4.8 min (6 steps) on 16 vCPUs (AMD EPYC), summing to 24 min.", "r²SCAN+U single point, 3 runs (18 atoms, spin-polarised): from 16 s (196 k-points) to 35 s (500 k-points) on 16 vCPUs (AMD EPYC), summing to 69 s.", "r²SCAN+U single point with band energies, 3 runs (18 atoms, spin-polarised): from 38 s (196 k-points, bands at 186 k-points) to 53 s (500 k-points, bands at 340 k-points) on 16 vCPUs (AMD EPYC), summing to 2.2 min.", "Together these used 7.2 vCPU-hours."]}}